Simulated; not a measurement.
{"formula": "LaP", "space_group": "Fm-3m", "property": "surface energy and work function", "of": {"face": "(1 1 1)", "termination": "half a plane of P, with La at 1.75 Å beneath it as cut"}, "method": {"name": "r²SCAN+rVV10 on a slab", "program": "dft", "known_error": "In our r²SCAN tests, work functions were 0.2 eV too low on average and up to 0.7 (37 faces of 16 crystals), and five elements' mean surface energies within 21% of measurement; compounds' are untested."}, "notes": ["The surface stress is rough: in our test on one face of a metal, it went from 0.8 to 1.9 N/m with the mesh and the thickness.", "The cut leaves half of one plane on each side, and a face that ends in a whole plane can have very different values.", "The cut breaks 18.9 La–P (3.03 Å) bonds per nm², for the two new faces together.", "The slab is bare and stoichiometric. A learned potential (PET-OMat) chose its cut and starting positions, from which r²SCAN+rVV10 relaxed it. A reconstruction may have been missed, and no other thickness was tried."], "caution": "Some of these results are doubtful; see the notes after them.", "structure": {"cell": {"a": 6.05}, "sites": [["La", "4a", 0, 0, 0], ["P", "4b", 0.5, 0.5, 0.5]], "relaxed_in": "r²SCAN+rVV10", "starting_structure": "a measured one from the Crystallography Open Database", "slab": {"atoms": 16, "thickness_A": 14.0, "surface_cell": {"a": 4.28, "b": 7.41, "gamma": 90.0}}}, "values": {"surface_energy_J_per_m2": 1.74, "work_function_eV": null, "tensile_surface_stress_averaged_over_directions_N_per_m": -0.8, "outer_atoms_move_out_from_slab_middle_A": {"P": -0.4}}, "ground_state": {"method": "r²SCAN+rVV10", "program": "dft", "energy_above_hull_meV_per_atom": 0, "magnetic_order": "none"}, "notes_on_the_results": {"notes": ["The crystal has next to no gap, but the slab has one of 0.20 eV, and its Fermi level is taken at the middle of that. So its levels are unreliable, and aren't given as values.", "Another cut of this face gives 1.71 J/m².", "The remaining notes are on the crystal's structure and ground state.", "The ground state's bands, in r²SCAN+rVV10, touch or overlap only slightly, and that functional can close a real gap."]}, "run_times": {"this_property": ["The learned potential PET-OMat, first guess at the structure, which DFT may not use (2 atoms): 6 s on 4 vCPUs (AMD EPYC).", "The learned potential PET-OMat, screening and relaxations of candidate slabs, 3 runs (at most 112 atoms): from 19 s (1 face) to 41 s (8 faces) on 16 vCPUs (Intel Xeon), summing to 80 s.", "r²SCAN+rVV10 relaxation in a fixed cell, 5 runs (cell with vacuum): from 10 s (10 atoms, 81 k-points, 4 steps) to 30 s (28 atoms, 30 k-points, 4 steps) on 16 vCPUs, summing to 1.7 min.", "r²SCAN+rVV10 single point, 5 runs: from 31 s (2 atoms, 3,627 k-points) to 66 s (4 atoms, 1,976 k-points) on 4 vCPUs, summing to 3.6 min.", "r²SCAN+rVV10 single point, 4 runs (cell with vacuum): from 14 s (14 atoms, 117 k-points) to 38 s (28 atoms, 63 k-points) on 16 vCPUs (AMD EPYC), summing to 95 s.", "r²SCAN+rVV10 single point with band energies, 3 runs (cell with vacuum): from 29 s (16 atoms, 104 k-points, bands at 26 k-points) to 38 s (28 atoms, 63 k-points, bands at 16 k-points) on 16 vCPUs (AMD EPYC), summing to 98 s.", "Together these used 1.9 vCPU-hours.", "These runs were for 5 cuts of its faces together."]}}